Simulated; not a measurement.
{"formula": "Sc4Pd2AuIn", "space_group": "R-3m", "property": "Bader charges", "method": {"name": "r²SCAN, with Bader's analysis of the density", "program": "our DFT code", "known_error": "In our tests on over 100 crystals, our DFT code's and VASP's mean charges of an element differed by 0.01 e in the median, and by about 0.3 e at most, in perchlorates, where our DFT code's match a calculation with all the electrons."}, "notes": ["A Bader charge is not an oxidation state: in a salt it's usually smaller, and in an alloy it also counts how the atoms share the space.", "Our own script averages the atoms' charges, and gives any maximum of the density on a bond between two like atoms of a non-metal or metalloid to those atoms.", "Electrons between the atoms, as in an electride, count as an atom's unless the density has a maximum there.", "The values leave out spin–orbit coupling."], "values": {"mean_charges_e": {"Sc": 1.57, "Pd": -1.65, "Au": -1.95, "In": -1.03}, "mean_basin_volumes_Å3": {"Sc": 11.5, "Pd": 26.6, "Au": 29.6, "In": 26.3}}, "structure": {"cell": {"a": 4.778, "c": 23.537}, "sites": [["Sc", "6c", 0, 0, 0.1199], ["Sc", "6c", 0, 0, 0.3714], ["Pd", "6c", 0, 0, 0.241], ["Au", "3a", 0, 0, 0], ["In", "3b", 0, 0, 0.5]], "relaxed_in": "r²SCAN", "starting_structure": "a calculated one from the Alexandria database"}, "ground_state": {"method": "r²SCAN", "program": "our DFT code", "energy_above_hull_meV_per_atom": 37, "magnetic_order": "none"}, "run_times": {"this_property": ["Our DFT code, r²SCAN single point with Bader charges (8 atoms, 784 k-points): 23 s on 4 vCPUs (AMD EPYC)."]}}